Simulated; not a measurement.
{"formula": "YAg2ScSe4", "space_group": "P2/m", "property": "band gap under pressure", "method": {"name": "r²SCAN, from cells of slightly less and more volume with the shape and atoms relaxed, at 0 K", "program": "dft", "known_error": "In our tests of r²SCAN on nine mostly stiff crystals without moments, the gap's dE/d ln V was on average 1.0 eV from the measured one and its dE/dP 7 meV per GPa, though a soft crystal's error per GPa can be many times that."}, "notes": ["The remaining notes are on the crystal's structure and ground state.", "r²SCAN puts Cu's and Ag's filled d levels too high, so such a compound's gap is typically 0.6 to 1.1 eV too narrow, and can close."], "structure": {"cell": {"a": 6.958, "b": 4.046, "c": 7.006, "beta": 110.24}, "sites": [["Ag", "1a", 0, 0, 0], ["Ag", "1f", 0, 0.5, 0.5], ["Y", "1e", 0.5, 0.5, 0], ["Sc", "1g", 0.5, 0, 0.5], ["Se", "2m", 0.2606, 0, 0.7401], ["Se", "2n", 0.2645, 0.5, 0.2625]], "relaxed_in": "r²SCAN", "starting_structure": "a calculated one from the Alexandria database"}, "values": {"gap_slope_with_pressure_meV_per_GPa": -21.1, "gap_slope_with_log_volume_eV": 1.33, "least_direct_gap_slope_with_log_volume_eV": 1.3, "hydrostatic_bulk_modulus_GPa": 63.3}, "ground_state": {"method": "r²SCAN", "program": "dft", "energy_above_hull_meV_per_atom": 49, "band_gap_eV": 1.45, "magnetic_order": "none"}, "notes_on_the_results": {"notes": ["With 2% less and more volume (steps of 0.02 in ln V), and the shape and atoms relaxed, the pressure changes by +1.34 and −1.19 GPa, which is a bulk modulus of 63.3 GPa. Each 1% of volume changes a by 0.55%, b by 0.24% and c by 0.26%, and the angles too.", "The r²SCAN gap changes by −27 meV when squeezed and by +27 meV when stretched, so dE/d ln V is 1.33 eV and dE/dP is −21.1 meV per GPa.", "The least direct gap changes by −26 meV when squeezed and by +26 meV when stretched, so its dE/d ln V is 1.30 eV and its dE/dP is −20.6 meV per GPa."]}, "run_times": {"this_property": ["r²SCAN relaxation in a fixed cell, 9 runs (8 atoms, 224 k-points): from 8 s (1 step) to 16 s (3 steps) on 16 vCPUs (AMD EPYC), summing to 1.8 min.", "r²SCAN single point with band energies, 3 runs (8 atoms, 54 k-points): from 15 s (bands at 72 k-points) to 15 s (bands at 55 k-points) on 4 vCPUs (AMD EPYC), summing to 45 s.", "Together these used 32 vCPU-minutes."]}}